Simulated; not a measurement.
{"material": "Ni(111) on In₂O₃(11−20) (corundum structure)", "family": "metal films on oxides and halides", "design": {"metal": "Ni(111)", "substrate": "rh-In2O3(11-20)"}, "interface": "Ni(111) on In₂O₃(11−20) (corundum structure)", "metal_structure": "fcc", "model": "A clean film on a clean face, at 0 K. It is strained to a common cell with at least six of its atoms to a layer, and never to a smaller one or a multiple of that, even where the two lattices match, so it usually meets the face at many different sites. The work of adhesion is the work to part them, or twice the metal's surface energy if that is less. The contact angle follows from it by the Young–Dupré equation.", "method": "r²SCAN+rVV10 with PAW at 450 eV, in the DFT code. The learned potential PET-MAD searched for the face's reconstruction and the film's placing, and DFT relaxed the lowest that it found, with the ceramic's lower half held and the film's outer layers rigid. There is no dipole correction. Each material's crystal and surface energy, and an insulator's band edges, were calculated once beforehand, and aren't among this design's timed runs.", "check_against_measurements": {"summary": "The work of adhesion was compared with published wetting, mostly read at second hand (Harding 1970, Ogino 1973, Li 1992, Gladkikh 2015, and others). Nearly all is of liquid drops, whose works were divided by 0.78, the median ratio of the liquids' measured tensions to the calculated surface energies. On 46 pairs, changes were 0.73 J/m² off, against 0.84 for predicting none, but changes of substrate alone were no better than predicting none, and Fe, Co and Ni on silica came out about 1 J/m² too low. So the least change is supported only for a change of metal. A single contact angle, fitted to all pairs, does better, at 0.60. Pairs that reacted in the laboratory were left out, though some are allowed here, such as Ti on MgO. The angle was not scored, and the height and the barrier are unchecked. Three pairs that were found later, on Y₂O₃ and BaTiO₃, were missed by 0.4 to 0.6 J/m², and leave those figures nearly as they are. Only 16 of the listed crystals were compared, so the rest are unchecked, as are films of Sb, Bi and compounds.", "properties": {"work of adhesion": {"bar": "missed, with an error in a change of 0.73 J/m² where at most 0.45 was allowed, and 73% of signs right where 80% were needed", "least_change_taken_as_resolved": "0.8 J/m²"}}, "failed": {"a work of adhesion's change between two substrates": "an error in a change of 0.68 J/m², against a bar of 0.45 and 0.60 for predicting no change"}}, "warnings": ["A barrier below about 1 eV may be no barrier at all, since r²SCAN's Fermi level stops near its own conduction edge, which lies up to 0.8 eV below HSE06's.", "The pair was screened for reactions by a potential with no spin, which can miss this metal's."], "caution": "Some of these results are doubtful; see the notes after them.", "work_of_adhesion_J_per_m2": 1.84, "work_to_part_J_per_m2": 1.84, "work_to_part_before_sides_relax_J_per_m2": 2.49, "work_to_part_by_PET_MAD_J_per_m2": 1.44, "given_back_as_sides_relax_J_per_m2": {"film": 0.1, "ceramic": 0.56}, "contact_angle_degrees": 105, "metal_surface_energy_J_per_m2": 2.47, "ceramic_surface_energy_mean_of_both_faces_J_per_m2": 1.7, "first_layer_above_highest_ceramic_atom_angstrom": 1.38, "first_layer_to_nearest_ceramic_atom": {"Ni–O": {"least_angstrom": 1.91, "mean_angstrom": 2.46, "film_atoms": 28, "film_atoms_near_the_least": 14, "near_means_within_angstrom": 0.35}, "Ni–In": {"least_angstrom": 2.54, "mean_angstrom": 2.97, "film_atoms": 28, "film_atoms_near_the_least": 9, "near_means_within_angstrom": 0.35}}, "in_the_top_angstrom_of_a_cell_of_the_bare_face": "3 O and 4 In", "area_angstrom2": 137.9, "film_principal_strains": [-0.0047, -0.0488], "angle_as_laid_between_film_shortest_in_plane_bond_and_face_shortest_repeat_degrees": 13.8, "k_mesh": [3, 2, 1], "electron_barrier_with_HSE06_edges_eV": -0.27, "ceramic_HSE06_gap_on_its_mesh_eV": 2.8, "barrier_range_over_the_middle_atoms_eV": 0.87, "barrier_definition": "The bulk's HSE06 conduction edge, lined up on the electrostatic potential at the slab's middle atoms, less the slab's r²SCAN+rVV10 Fermi level. The range is the span of those atoms' line-ups. That span is between single sites of a thin, relaxed slab, and isn't the mean's error. In 173 test designs the innermost atoms alone moved the mean by at most about 0.25 eV.", "bulk_HSE06_and_r2SCAN_edges_seconds_on_16_CPUs": 55, "structure_relaxed_by_PET_MAD": {"cell_angstrom": [[-8.373, -5.765, 0.0], [7.181, -11.529, 0.0], [0.0, 0.0, 26.181]], "elements": ["O", "O", "O", "O", "O", "O", "O", "O", "O", "In", "In", "In", "In", "In", "In", "In", "In", "In", "In", "In", "In", "O", "O", "O", "O", "O", "O", "O", "O", "O", "O", "O", "O", "O", "O", "O", "O", "O", "O", "In", "In", "In", "In", "In", "In", "In", "In", "In", "In", "In", "In", "O", "O", "O", "O", "O", "O", "O", "O", "O", "O", "O", "O", "O", "O", "O", "O", "O", "O", "In", "In", "In", "In", "In", "In", "In", "In", "In", "In", "In", "In", "O", "O", "O", "O", "O", "O", "O", "O", "O", "Ni", "Ni", "Ni", "Ni", "Ni", "Ni", "Ni", "Ni", "Ni", "Ni", "Ni", "Ni", "Ni", "Ni", "Ni", "Ni", "Ni", "Ni", "Ni", "Ni", "Ni", "Ni", "Ni", "Ni", "Ni", "Ni", "Ni", "Ni", "Ni", "Ni", "Ni", "Ni", "Ni", "Ni", "Ni", "Ni", "Ni", "Ni", "Ni", "Ni", "Ni", "Ni", "Ni", "Ni", "Ni", "Ni", "Ni", "Ni", "Ni", "Ni", "Ni", "Ni", "Ni", "Ni", "Ni", "Ni", "Ni", "Ni", "Ni", "Ni", "Ni", "Ni", "Ni", "Ni", "Ni", "Ni", "Ni", "Ni", "Ni", "Ni", "Ni", "Ni", "Ni", "Ni", "Ni", "Ni", "Ni", "Ni", "Ni", "Ni", "Ni", "Ni", "Ni", "Ni", "Ni", "Ni", "Ni", "Ni", "Ni", "Ni", "Ni", "Ni", "Ni", "Ni", "Ni", "Ni", "Ni", "Ni", "Ni", "Ni", "Ni", "Ni", "Ni", "Ni", "Ni", "Ni", "Ni", "Ni", "Ni", "Ni", "Ni", "Ni"], "positions_angstrom": [[-3.851, -11.587, 5.5], [-3.454, -5.822, 5.5], [4.124, -11.587, 5.5], [-5.483, -8.891, 5.596], [2.095, -14.656, 5.596], [2.492, -8.891, 5.596], [0.247, -1.881, 5.654], [-0.548, -13.41, 5.654], [-0.15, -7.645, 5.654], [-3.757, -9.762, 6.477], [-3.36, -3.998, 6.477], [4.218, -9.762, 6.477], [-1.683, -6.61, 6.415], [5.895, -12.375, 6.415], [-2.081, -12.375, 6.415], [-5.181, -6.949, 6.22], [2.397, -12.713, 6.22], [2.794, -6.949, 6.22], [0.887, -3.662, 6.447], [0.092, -15.191, 6.447], [0.49, -9.426, 6.447], [-3.456, -7.819, 7.247], [4.122, -13.584, 7.247], [4.52, -7.819, 7.247], [-1.571, -10.202, 6.888], [-1.174, -4.437, 6.888], [-1.968, -15.966, 6.888], [1.726, -5.526, 7.271], [-6.25, -5.526, 7.271], [1.329, -11.291, 7.271], [-6.567, -8.587, 8.182], [1.011, -14.352, 8.182], [1.408, -8.587, 8.182], [-1.292, -6.637, 8.562], [-0.895, -0.872, 8.562], [-1.69, -12.401, 8.562], [-3.905, -10.669, 8.458], [-3.508, -4.905, 8.458], [4.07, -10.669, 8.458], [-7.32, -7.002, 9.194], [0.258, -12.767, 9.194], [0.655, -7.002, 9.194], [2.538, -4.527, 9.194], [-5.437, -4.527, 9.194], [2.141, -10.291, 9.194], [-1.847, -10.291, 9.194], [-1.45, -4.527, 9.194], [6.129, -10.291, 9.194], [-3.333, -7.002, 9.194], [4.246, -12.767, 9.194], [-3.73, -12.767, 9.194], [0.5, -4.862, 9.896], [-0.284, -16.361, 9.83], [0.117, -10.641, 9.909], [-5.258, -6.648, 10.031], [2.32, -12.487, 9.995], [2.704, -6.674, 9.994], [-2.528, -8.656, 10.276], [-2.05, -2.878, 10.287], [5.478, -8.672, 10.333], [-2.874, -11.666, 10.942], [-2.382, -5.842, 10.981], [5.196, -11.563, 10.976], [-5.629, -9.605, 11.184], [-5.22, -4.04, 11.32], [2.379, -9.607, 11.196], [0.765, -1.334, 11.368], [-0.053, -12.98, 11.382], [0.358, -7.174, 11.408], [-3.785, -10.334, 12.207], [-3.289, -4.605, 12.359], [4.072, -10.418, 12.291], [-1.652, -7.66, 12.006], [-1.244, -1.801, 11.968], [-2.062, -13.383, 12.004], [-5.585, -7.681, 11.899], [1.969, -13.539, 11.91], [2.419, -7.684, 11.926], [0.833, -5.008, 11.962], [-7.137, -4.975, 11.873], [0.435, -10.739, 12.011], [-3.69, -8.202, 12.721], [-3.225, -2.402, 12.654], [4.346, -8.217, 12.895], [-1.363, -9.815, 12.562], [-0.474, -3.647, 12.904], [-1.277, -15.357, 12.95], [2.631, -5.794, 12.8], [-5.925, -6.059, 13.31], [2.219, -11.643, 12.755], [-0.688, -14.354, 14.503], [-1.459, -16.609, 14.5], [0.154, -18.506, 14.61], [1.747, -20.365, 14.698], [3.379, -22.19, 14.74], [-2.237, -12.474, 14.607], [-3.725, -17.063, 14.643], [-2.144, -18.856, 14.663], [-0.537, -20.772, 14.494], [1.076, -22.654, 14.58], [2.654, -24.49, 14.586], [-3.03, -14.765, 14.666], [-4.437, -19.349, 14.506], [-2.802, -21.206, 14.547], [-1.246, -23.069, 14.676], [0.297, -24.91, 14.678], [-5.335, -15.22, 14.718], [-6.758, -19.72, 14.678], [-5.142, -21.568, 14.768], [-3.545, -23.432, 14.531], [-1.993, -25.264, 14.634], [-0.43, -27.122, 14.669], [-6.046, -17.472, 14.6], [0.925, -16.19, 14.689], [2.516, -18.047, 14.713], [-4.351, -25.665, 14.556], [-2.714, -27.508, 14.392], [-8.345, -17.867, 14.633], [-0.992, -13.079, 16.619], [-1.733, -15.324, 16.629], [-0.16, -17.175, 16.652], [1.436, -19.03, 16.691], [3.016, -20.878, 16.696], [4.623, -22.736, 16.668], [-4.032, -15.749, 16.688], [-2.445, -17.583, 16.653], [-0.857, -19.448, 16.618], [0.7, -21.312, 16.598], [2.303, -23.166, 16.653], [-3.299, -13.461, 16.672], [-4.758, -18.02, 16.62], [-3.179, -19.86, 16.628], [-1.588, -21.702, 16.658], [-0.009, -23.559, 16.676], [1.57, -25.411, 16.682], [-7.072, -18.403, 16.672], [-5.484, -20.249, 16.687], [-3.869, -22.125, 16.654], [-2.327, -23.979, 16.658], [-0.749, -25.823, 16.686], [-6.345, -16.159, 16.676], [0.57, -14.913, 16.645], [-6.207, -22.52, 16.728], [-4.622, -24.377, 16.637], [-3.064, -26.246, 16.587], [-1.482, -28.086, 16.633], [-1.308, -11.736, 18.68], [-2.034, -14.0, 18.68], [-0.453, -15.853, 18.68], [1.129, -17.706, 18.68], [2.71, -19.559, 18.68], [4.292, -21.412, 18.68], [-4.341, -14.412, 18.68], [-2.76, -16.265, 18.68], [-1.178, -18.118, 18.68], [0.403, -19.971, 18.68], [1.984, -21.824, 18.68], [3.566, -23.677, 18.68], [-5.067, -16.677, 18.68], [-3.485, -18.53, 18.68], [-1.904, -20.383, 18.68], [-0.323, -22.236, 18.68], [1.259, -24.088, 18.68], [-7.374, -17.089, 18.68], [-5.792, -18.942, 18.68], [-4.211, -20.794, 18.68], [-2.63, -22.647, 18.68], [-1.048, -24.5, 18.68], [0.533, -26.353, 18.68], [-8.1, -19.353, 18.68], [-6.518, -21.206, 18.68], [-4.937, -23.059, 18.68], [-3.356, -24.912, 18.68], [-1.774, -26.765, 18.68], [-0.738, -14.481, 20.681], [-1.464, -16.746, 20.681], [0.118, -18.598, 20.681], [1.699, -20.451, 20.681], [3.28, -22.304, 20.681], [-2.319, -12.628, 20.681], [-3.771, -17.157, 20.681], [-2.189, -19.01, 20.681], [-0.608, -20.863, 20.681], [0.973, -22.716, 20.681], [2.555, -24.569, 20.681], [-3.045, -14.893, 20.681], [-4.496, -19.422, 20.681], [-2.915, -21.275, 20.681], [-1.334, -23.128, 20.681], [0.248, -24.981, 20.681], [-5.352, -15.304, 20.681], [-6.803, -19.834, 20.681], [-5.222, -21.687, 20.681], [-3.641, -23.54, 20.681], [-2.059, -25.392, 20.681], [-0.478, -27.245, 20.681], [-6.078, -17.569, 20.681], [0.844, -16.334, 20.681], [2.425, -18.187, 20.681], [-4.366, -25.804, 20.681], [-2.785, -27.657, 20.681], [-8.385, -17.981, 20.681]]}, "structure_relaxed_by_DFT": {"cell_angstrom": [[-8.373, -5.765, 0.0], [7.181, -11.529, 0.0], [0.0, 0.0, 26.181]], "elements": ["O", "O", "O", "O", "O", "O", "O", "O", "O", "In", "In", "In", "In", "In", "In", "In", "In", "In", "In", "In", "In", "O", "O", "O", "O", "O", "O", "O", "O", "O", "O", "O", "O", "O", "O", "O", "O", "O", "O", "In", "In", "In", "In", "In", "In", "In", "In", "In", "In", "In", "In", "O", "O", "O", "O", "O", "O", "O", "O", "O", "O", "O", "O", "O", "O", "O", "O", "O", "O", "In", "In", "In", "In", "In", "In", "In", "In", "In", "In", "In", "In", "O", "O", "O", "O", "O", "O", "O", "O", "O", "Ni", "Ni", "Ni", "Ni", "Ni", "Ni", "Ni", "Ni", "Ni", "Ni", "Ni", "Ni", "Ni", "Ni", "Ni", "Ni", "Ni", "Ni", "Ni", "Ni", "Ni", "Ni", "Ni", "Ni", "Ni", "Ni", "Ni", "Ni", "Ni", "Ni", "Ni", "Ni", "Ni", "Ni", "Ni", "Ni", "Ni", "Ni", "Ni", "Ni", "Ni", "Ni", "Ni", "Ni", "Ni", "Ni", "Ni", "Ni", "Ni", "Ni", "Ni", "Ni", "Ni", "Ni", "Ni", "Ni", "Ni", "Ni", "Ni", "Ni", "Ni", "Ni", "Ni", "Ni", "Ni", "Ni", "Ni", "Ni", "Ni", "Ni", "Ni", "Ni", "Ni", "Ni", "Ni", "Ni", "Ni", "Ni", "Ni", "Ni", "Ni", "Ni", "Ni", "Ni", "Ni", "Ni", "Ni", "Ni", "Ni", "Ni", "Ni", "Ni", "Ni", "Ni", "Ni", "Ni", "Ni", "Ni", "Ni", "Ni", "Ni", "Ni", "Ni", "Ni", "Ni", "Ni", "Ni", "Ni", "Ni", "Ni", "Ni", "Ni"], "positions_angstrom": [[-3.851, -11.587, 5.5], [-3.454, -5.822, 5.5], [4.124, -11.587, 5.5], [-5.483, -8.891, 5.596], [2.095, -14.656, 5.596], [2.492, -8.891, 5.596], [0.247, -1.881, 5.654], [-0.548, -13.41, 5.654], [-0.15, -7.645, 5.654], [-3.757, -9.762, 6.477], [-3.36, -3.998, 6.477], [4.218, -9.762, 6.477], [-1.683, -6.61, 6.415], [5.895, -12.375, 6.415], [-2.081, -12.375, 6.415], [-5.181, -6.949, 6.22], [2.397, -12.713, 6.22], [2.794, -6.949, 6.22], [0.887, -3.662, 6.447], [0.092, -15.191, 6.447], [0.49, -9.426, 6.447], [-3.456, -7.819, 7.247], [4.122, -13.584, 7.247], [4.52, -7.819, 7.247], [-1.571, -10.202, 6.888], [-1.174, -4.437, 6.888], [-1.968, -15.966, 6.888], [1.726, -5.526, 7.271], [-6.25, -5.526, 7.271], [1.329, -11.291, 7.271], [-6.567, -8.587, 8.182], [1.011, -14.352, 8.182], [1.408, -8.587, 8.182], [-1.292, -6.637, 8.562], [-0.895, -0.872, 8.562], [-1.69, -12.401, 8.562], [-3.905, -10.669, 8.458], [-3.508, -4.905, 8.458], [4.07, -10.669, 8.458], [-7.32, -7.002, 9.194], [0.258, -12.767, 9.194], [0.655, -7.002, 9.194], [2.538, -4.527, 9.194], [-5.437, -4.527, 9.194], [2.141, -10.291, 9.194], [-1.847, -10.291, 9.194], [-1.45, -4.527, 9.194], [6.129, -10.291, 9.194], [-3.333, -7.002, 9.194], [4.246, -12.767, 9.194], [-3.73, -12.767, 9.194], [0.504, -4.861, 9.881], [-0.284, -16.363, 9.811], [0.118, -10.646, 9.876], [-5.261, -6.654, 10.001], [2.318, -12.488, 9.962], [2.707, -6.682, 9.966], [-2.517, -8.646, 10.243], [-2.044, -2.871, 10.242], [5.494, -8.657, 10.29], [-2.862, -11.655, 10.941], [-2.388, -5.833, 10.975], [5.169, -11.569, 10.974], [-5.634, -9.614, 11.18], [-5.217, -4.06, 11.311], [2.382, -9.626, 11.189], [0.754, -1.346, 11.346], [-0.054, -12.999, 11.361], [0.366, -7.17, 11.389], [-3.795, -10.349, 12.233], [-3.303, -4.631, 12.386], [4.027, -10.483, 12.336], [-1.651, -7.659, 11.989], [-1.256, -1.826, 11.949], [-2.069, -13.403, 11.993], [-5.585, -7.677, 11.871], [1.992, -13.547, 11.861], [2.429, -7.695, 11.899], [0.849, -5.007, 11.964], [-7.156, -4.974, 11.862], [0.414, -10.761, 11.979], [-3.703, -8.2, 12.693], [-3.23, -2.434, 12.616], [4.358, -8.244, 12.886], [-1.311, -9.758, 12.542], [-0.493, -3.661, 12.891], [-1.305, -15.373, 12.937], [2.658, -5.825, 12.798], [-5.95, -6.062, 13.283], [2.156, -11.676, 12.745], [-0.69, -14.366, 14.523], [-1.476, -16.604, 14.544], [0.146, -18.508, 14.636], [1.736, -20.382, 14.749], [3.36, -22.203, 14.804], [-2.246, -12.49, 14.686], [-3.733, -17.066, 14.732], [-2.147, -18.857, 14.735], [-0.556, -20.772, 14.548], [1.044, -22.649, 14.62], [2.623, -24.481, 14.604], [-3.052, -14.762, 14.672], [-4.449, -19.341, 14.527], [-2.824, -21.205, 14.573], [-1.267, -23.081, 14.704], [0.276, -24.917, 14.727], [-5.347, -15.217, 14.747], [-6.766, -19.73, 14.76], [-5.148, -21.569, 14.811], [-3.566, -23.434, 14.63], [-2.015, -25.282, 14.688], [-0.456, -27.136, 14.741], [-6.057, -17.474, 14.647], [0.912, -16.2, 14.719], [2.496, -18.059, 14.723], [-4.362, -25.676, 14.587], [-2.738, -27.54, 14.402], [-8.353, -17.879, 14.707], [-0.998, -13.067, 16.681], [-1.732, -15.312, 16.656], [-0.155, -17.169, 16.691], [1.437, -19.018, 16.73], [3.018, -20.867, 16.739], [4.615, -22.724, 16.721], [-4.035, -15.728, 16.728], [-2.447, -17.572, 16.714], [-0.864, -19.434, 16.675], [0.704, -21.287, 16.66], [2.295, -23.155, 16.7], [-3.306, -13.454, 16.704], [-4.758, -18.006, 16.677], [-3.176, -19.849, 16.667], [-1.586, -21.7, 16.693], [-0.017, -23.548, 16.709], [1.565, -25.397, 16.723], [-7.069, -18.402, 16.727], [-5.482, -20.244, 16.73], [-3.88, -22.11, 16.708], [-2.329, -23.965, 16.714], [-0.754, -25.813, 16.743], [-6.342, -16.142, 16.724], [0.572, -14.909, 16.696], [-6.211, -22.518, 16.763], [-4.626, -24.368, 16.681], [-3.059, -26.234, 16.633], [-1.477, -28.081, 16.685], [-1.305, -11.715, 18.738], [-2.03, -13.98, 18.738], [-0.449, -15.832, 18.738], [1.132, -17.685, 18.738], [2.714, -19.538, 18.738], [4.295, -21.391, 18.738], [-4.338, -14.391, 18.738], [-2.756, -16.244, 18.738], [-1.175, -18.097, 18.738], [0.406, -19.95, 18.738], [1.988, -21.803, 18.738], [3.569, -23.656, 18.738], [-5.063, -16.656, 18.738], [-3.482, -18.509, 18.738], [-1.901, -20.362, 18.738], [-0.319, -22.215, 18.738], [1.262, -24.068, 18.738], [-7.37, -17.068, 18.738], [-5.789, -18.921, 18.738], [-4.208, -20.774, 18.738], [-2.626, -22.626, 18.738], [-1.045, -24.479, 18.738], [0.536, -26.332, 18.738], [-8.096, -19.332, 18.738], [-6.515, -21.185, 18.738], [-4.933, -23.038, 18.738], [-3.352, -24.891, 18.738], [-1.771, -26.744, 18.738], [-0.734, -14.46, 20.739], [-1.46, -16.725, 20.739], [0.121, -18.578, 20.739], [1.703, -20.43, 20.739], [3.284, -22.283, 20.739], [-2.316, -12.607, 20.739], [-3.767, -17.136, 20.739], [-2.186, -18.989, 20.739], [-0.604, -20.842, 20.739], [0.977, -22.695, 20.739], [2.558, -24.548, 20.739], [-3.042, -14.872, 20.739], [-4.493, -19.401, 20.739], [-2.912, -21.254, 20.739], [-1.33, -23.107, 20.739], [0.251, -24.96, 20.739], [-5.349, -15.284, 20.739], [-6.8, -19.813, 20.739], [-5.219, -21.666, 20.739], [-3.637, -23.519, 20.739], [-2.056, -25.372, 20.739], [-0.475, -27.224, 20.739], [-6.074, -17.548, 20.739], [0.847, -16.313, 20.739], [2.428, -18.166, 20.739], [-4.363, -25.783, 20.739], [-2.782, -27.636, 20.739], [-8.381, -17.96, 20.739]]}, "notes_on_the_results": {"known_limit": "The work to part is the strained film's, while the metal's surface energy is the unstrained one. The contact angle, the cap on the work of adhesion and any interface energy therefore mix the two, and may be biased where the strain changes the film's area by over 5%, as it does in this cell. The size of that bias wasn't calculated. The size of a negative barrier is unsure. Such a value says only that this method finds no barrier, with r²SCAN+rVV10's Fermi level above even HSE06's bulk conduction edge. Electrons can then enter the ceramic and bend its bands over 1 to 3 nm, so the value depends on the depth at which it's read, which here is the middle of a thin slab. On TiO₂ and titanates, and less so on NaTaO₃ and WO₃, a negative value may come more from the line-up than from bending, as it depends on which atoms place the edge. Which atoms place the edge correctly wasn't established.", "warnings": ["The ceramic's top, from which the height is taken, is at its highest O, and 0.41 Å above the bare face's. Of the atoms in its outer 1 Å, 4 of 9 O have risen by 0.12 to 0.41 Å, 2 of 12 In have risen by 0.19 to 0.24 Å, 3 of 9 O have sunk by 0.13 to 0.16 Å and 1 of 12 In has sunk by 0.10 Å. The rest have kept their heights within 0.1 Å."]}, "run_times": ["search of a film's placings with PET-MAD (202 atoms): 257 s on 16 vCPUs (AMD EPYC).", "r²SCAN+rVV10 relaxation of a slab, 3 runs (112 to 202 atoms): 400 to 1,460 s each on 60 vCPUs (AMD EPYC, Intel Xeon).", "r²SCAN+rVV10 relaxation of a slab, 2 runs (90 atoms): 46 to 849 s each on 16 vCPUs (AMD EPYC, Intel Xeon).", "r²SCAN+rVV10 levels of a slab (202 atoms): 553 s on 60 vCPUs (Intel Xeon)."]}